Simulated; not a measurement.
{"formula": "CuAl0.375In0.625Se2", "space_group": "I-42d", "property": "random alloy", "of": {"alloy": "CuAl1-xInxSe2", "x": 0.625}, "method": {"name": "r²SCAN on a special quasirandom cell of 96 atoms, at 0 K and without the entropy of mixing; the gap is HSE06's without spin–orbit coupling, self-consistent on one k-point, plus what a dense mesh adds in the end members, and with degenerate band edges averaged", "program": "The DFT code, and icet 4.0 for the arrangement", "known_error": "In our tests on 14 alloys of tetrahedral semiconductors, the gap (with spin–orbit coupling, where that was calculated) was on average 0.2 eV narrower than the measured one (mostly at low temperature); outside the nitrides the bowing was on average 0.1 eV off, and usually too small; and six alloys' interaction parameters lay on average 0.03 eV from those fitted to phase diagrams, usually above."}, "notes": ["The gap with spin–orbit coupling is HSE06's, less the 0.03 eV that the coupling takes from the end members' gaps in r²SCAN, in proportion.", "The distances are means over each shared site's 4 nearest atoms."], "values": {"band_gap_eV": 1.22, "band_gap_with_spin_orbit_eV": 1.19, "gap_type": "direct", "valence_top_at": "Γ", "conduction_bottom_at": "Γ", "bowing_at_this_x_eV": 0.44, "end_members_gaps_in_this_structure_eV": {"CuAlSe2": 2.28, "CuInSe2": 0.75}, "mixing_energy_meV_per_atom": 5.9, "interaction_parameter_eV_per_shared_site": 0.101, "formation_energy_eV_per_atom": -0.626, "density_g_per_cm3": 5.38, "volume_Å3_per_atom": 23.42, "volume_above_vegards_law_percent": 0.0, "mean_nearest_neighbour_distances_Å": {"Al–Se": 2.42, "In–Se": 2.61}}, "structure": {"cell": {"a": 5.721, "c": 11.447}, "sites": [["Cu", "4a", 0, 0, 0], [{"Al": 0.375, "In": 0.625}, "4b", 0, 0, 0.5], ["Se", "8d", 0.2324, 0.25, 0.125]], "relaxed_in": "r²SCAN", "starting_structure": "one between the relaxed CuAlSe2 and CuInSe2, both begun in the structure of CuAlSe2, which is a measured one from the Crystallography Open Database"}, "ground_state": {"method": "r²SCAN", "program": "dft", "energy_above_hull_meV_per_atom": 6}, "notes_on_the_results": {"notes": ["The structure is the supercell's average, in CuAlSe2's symmetry, and the atoms lie up to 0.22 Å from its sites. A learned potential took the relaxation's first steps, and DFT finished it.", "The formation energy is relative to fcc Cu, tetragonal In, fcc Al and trigonal Se."]}, "run_times": {"this_property": ["r²SCAN single point, 2 runs (8 atoms): 6 s (245 k-points) and 9 s (75 k-points, spin-polarised) on 4 vCPUs.", "r²SCAN relaxation (8 atoms, 75 k-points, 4 steps): 11 s on 4 vCPUs (Intel Xeon Platinum 8488C).", "r²SCAN single point with band energies, 2 runs (8 atoms, 75 k-points): 7 s (bands at 38 k-points) and 8 s (bands at 11 k-points) on 4 vCPUs.", "The learned potential PET-MAD, first guess at the structure, which DFT may not use (8 atoms): 12 s on 4 vCPUs (AMD EPYC).", "r²SCAN single point, 8 runs (8 atoms): from 12 s (75 k-points, spin-polarised) to 36 s (200 k-points, spin-polarised, light settings) on 4 vCPUs, summing to 3.1 min.", "r²SCAN relaxation, 3 runs (8 atoms): from 12 s (75 k-points, 5 steps) to 46 s (200 k-points, 4 steps) on 4 vCPUs (Intel Xeon), summing to 77 s.", "r²SCAN relaxation (96 atoms, 2×2×2 k-mesh, 4 steps): 3.6 min on 16 vCPUs (Intel Xeon).", "r²SCAN single point with band energies, 4 runs (8 atoms): from 9 s (12 k-points, bands at 2 k-points) to 33 s (245 k-points, bands at 105 k-points) on 4 vCPUs, summing to 78 s.", "r²SCAN single point with band energies, 2 runs: 33 s (96 atoms, 1 k-point, bands at 1 k-point) and 34 s (8 atoms, 245 k-points, bands at 336 k-points) on 16 vCPUs (Intel Xeon).", "The learned potential PET-MAD, relaxations of the shaken end members, with the choice of their supercell (96 atoms): 60 s on 4 vCPUs (AMD EPYC).", "HSE06 single point with band energies, 4 runs (8 atoms, bands at 2 k-points): from 17 s to 33 s (both of those: 12 k-points) on 16 vCPUs, summing to 98 s.", "icet and the learned potential PET-MAD, search for a special quasirandom structure, and its relaxation to start DFT from (96 atoms): 51 s on 4 vCPUs (AMD EPYC).", "r²SCAN+SOC single point with band energies, 2 runs (8 atoms, 12 k-points, bands at 2 k-points): 22 to 45 s each on 4 vCPUs.", "HSE06 single point with unfolded bands (96 atoms, 1 k-point, bands at 1 k-point): 31 min on 32 vCPUs (Intel Xeon).", "Together these used 19 vCPU-hours.", "Its runs, timed or not, include those on its pure end members."]}}